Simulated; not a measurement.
{"formula": "Ca2LaNi2Pt7", "space_group": "R-3m", "property": "magnetic ground state among collinear orders", "method": {"name": "r²SCAN", "program": "dft", "known_error": "On metals of V to Ni other than oxides and halides in our tests, it told rightly whether a magnet has a net moment or is an antiferromagnet in 82 of 96, made strong magnets' net moments 14% too large on average, and gave moments to 13 of 22 that have no magnetic order. Its competing phases and elements may have used any of our builds. Put on one zero, their energies agreed within 0.13 meV per atom in nine of ten, but about one magnetic run in fifty ended in another state."}, "notes": ["The moments are spins alone, and a site's is that within a sphere whose radius is about 0.4 of its atom's shortest bond.", "A label such as Pt2 counts that element's sites, in the structure's order.", "The values with spin–orbit coupling rest on a further run, with no atom moved and the spins started along c. All the others leave it out.", "Plain r²SCAN's moments in the antiferromagnetic metals that we tested were about right where the measured ones are large, but 1 to 2 μB too high where those are about 2 μB or less. Plain r²SCAN also gives moments, small or large, to many metals that have no magnetic order."], "caution": "Some of these results are doubtful; see the notes after them.", "values": {"magnetic_order": "antiferromagnetic", "kind_of_order_is_decided_in_this_method": true, "net_moment_μB_per_formula_unit": 0.0, "site_moments_μB": {"La": [0.04, -0.04], "Ni": [0.54, -0.54], "Pt2": [0.08, -0.08]}, "with_spin_orbit": {"sizes_of_spin_moments_μB": {"Ni": 0.51}}, "without_it_on_the_same_k_points": {"sizes_of_spin_moments_μB": {"Ni": 0.54}}, "list_of_orders": [{"order": "the ground state's order (spins opposed in none of the Ni–Ni pairs at 3.11 Å and all at 8.53 Å)", "energy_meV_per_magnetic_atom": -14.6}, {"order": "parallel spins", "energy_meV_per_magnetic_atom": 0}, {"order": "spins opposed in 2/3 of the Ni–Ni pairs at 3.11 Å and all at 8.53 Å (0.3 μB on Ni)", "energy_meV_per_magnetic_atom": 12.2}, {"order": "spins opposed in all of the Ni–Ni pairs at 3.11 Å and all at 8.53 Å (0.4 μB on Ni)", "energy_meV_per_magnetic_atom": 13.7}]}, "structure": {"cell": {"a": 5.379, "c": 25.519}, "sites": [["Ca", "6c", 0, 0, 0.1425], ["La", "3a", 0, 0, 0], ["Ni", "6c", 0, 0, 0.3329], ["Pt", "3b", 0, 0, 0.5], ["Pt", "18h", 0.1658, 0.8342, 0.2539]], "relaxed_in": "r²SCAN", "starting_structure": "a calculated one from the Open Quantum Materials Database"}, "ground_state": {"method": "r²SCAN", "program": "dft", "energy_above_hull_meV_per_atom": 6}, "notes_on_the_results": {"notes": ["By their coarse meshes of k-points, the list's energies can be several meV off.", "Spins are parallel out to 8.22 Å, and opposed in all of the Ni–Ni pairs at 8.53 Å and in all at 9.04 Å. The spins form alternating (001) layers, 8.5 Å apart.", "This is the lowest state found from nine collinear starts. The list's distances and energies, per Ni, are from rougher runs with fewer k-points, on the structure relaxed from parallel spins. With the full k-points, and relaxed only where that promised a gain, this state lies 17.7 meV per Ni below parallel spins. Relaxing this order promised next to no gain, so its structure is the one to which the parallel start relaxed. The list leaves out further states, from +14.7 up."]}}